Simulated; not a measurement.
{"formula": "CaCu10Ag", "space_group": "Pmmm", "property": "Bader charges", "method": {"name": "r²SCAN, with Bader's analysis of the density", "program": "our DFT code", "known_error": "In our tests on over 100 crystals, our DFT code's and VASP's mean charges of an element differed by 0.01 e in the median, and by about 0.3 e at most, in perchlorates, where our DFT code's match a calculation with all the electrons."}, "notes": ["Sites are numbered by element in the order of the structure's list, and are given only where an element's atoms differ by 0.05 e or more.", "A Bader charge is not an oxidation state: in a salt it's usually smaller, and in an alloy it also counts how the atoms share the space.", "Our own script averages the atoms' charges, and gives any maximum of the density on a bond between two like atoms of a non-metal or metalloid to those atoms.", "Electrons between the atoms, as in an electride, count as an atom's unless the density has a maximum there."], "structure": {"cell": {"a": 4.033, "b": 4.897, "c": 8.526}, "sites": [["Ca", "1a", 0, 0, 0], ["Cu", "1d", 0.5, 0, 0.5], ["Cu", "1f", 0.5, 0.5, 0], ["Cu", "2q", 0, 0, 0.3438], ["Cu", "2r", 0, 0.5, 0.1826], ["Cu", "4v", 0.5, 0.2512, 0.255], ["Ag", "1g", 0, 0.5, 0.5]], "relaxed_in": "r²SCAN", "starting_structure": "a calculated one from the Alexandria database"}, "values": {"mean_charges_e": {"Ca": 1.4, "Cu": -0.15, "Ag": 0.06}, "charges_of_unlike_sites_e": {"Cu1": -0.04, "Cu2": -0.25, "Cu3": -0.09, "Cu4": -0.19, "Cu5": -0.15}, "mean_basin_volumes_Å3": {"Ca": 13.0, "Cu": 13.7, "Ag": 18.7}}, "ground_state": {"method": "r²SCAN", "program": "our DFT code", "energy_above_hull_meV_per_atom": 71, "magnetic_order": "none"}, "run_times": {"this_property": ["Our DFT code, r²SCAN single point with Bader charges (12 atoms, 504 k-points): 80 s on 4 vCPUs (Intel Xeon)."]}}